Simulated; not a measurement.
{"subject": "A step of wet etching: the Ge–O bond of Ge(OGeH₃)₂(OH)–OGeH₃, attacked in water by OH⁻, with 3 further water molecules", "context": "The cluster is a free molecule that stands for one site of GeO₂, with no lattice to hold it. The etchant is met in TMAH, KOH and ammonia baths. Clusters and etchants are crossed systematically, so this needn't be a workable etch, and one step's rate isn't a film's etch rate.", "cluster_smiles": "[OH][Ge:1]([O][GeH3])([O][GeH3])[O:2][GeH3]", "etchant_smiles": "[OH-:3]", "numbered_atoms": "1 is the centre, 2 leaves it, and 3 or an atom like it attacks. Protons on N, O, S and halogens are free to move, so the names are of the starting forms.", "total_charge": -1, "method": {"search": "A learned potential (OrbMol-v2), with a correction for the solvent that we fitted to DFT, searched at random for the complexes, intermediates and saddles, with protons passing directly or by way of the other molecules. It kept only paths on which the named etchant breaks the named bond, though a water may bind the centre too, and which leave the cluster's other bonds whole. So an attack by another of the molecules, on another bond or on a capping group may be faster. Most of that search ran on a quicker network that we taught to copy the potential, which then refined the lowest. All structures are closed shells, so no path by way of radicals, or of the solid's own electrons and holes, was searched.", "structures_and_vibrations": "B3LYP-D4 in PySCF, in a C-PCM continuum of water with SMD's radii (but at least 2 Å for metals), then converged the lowest candidates, followed each saddle downhill to both its ends by relaxations in short steps, and gave the vibrations, by differences of its forces. Its basis is def2-SVP on H to F, and def2-TZVP on heavier atoms without the main groups' f functions, with diffuse functions on N, chalcogens and halogens. Every structure, vibration and energy here is from DFT or beyond. ", "energies": "Final energies are single points by PySCF, in the def2-TZVPD basis with density fitting, in SMD's continuum of water at 25 °C, with SMD18's radii for Br and I and at least 2 Å for each metal. Elements past Kr have def2's scalar-relativistic core potentials, and there is no other relativity, no spin–orbit coupling and no counterpoise correction. The second continuum is C-PCM, with 1.2 times the van der Waals radii (1.32 Å for H, and at least 2.4 Å for metals) and no surface tensions. The values in a vacuum are on the same structures. There most ions with two or more negative charges don't bind their last electrons, which only the basis holds in.", "charges_and_bond_orders": "Charges, Wiberg's bond orders (both in intrinsic atomic orbitals) and frontier levels are ωB97M-V's in SMD. Atoms are numbered by their lines in that point's own structure, and angles are in degrees.", "free_energies": "A free energy adds to each method's energy the zero-point and thermal terms of a rigid rotor and harmonic oscillator, with Grimme's free-rotor entropy for soft modes, at 1 mol/L. Each state is the lowest arrangement that was found for it, with no symmetry number or entropy of conformers, so values are for one bond. Changes of conformer and of hydrogen bonds, the moves of protons away from an intermediate's centre or within the reactants' and products' complexes, and a metal's uptake of water are all taken to be fast.", "barriers_and_rates": "The barrier is the largest rise in free energy along the path, from the separate reactants, their complex, or any intermediate that is reached before that rise's top. B3LYP-D4, with estimated thermal terms, judges which minima off the path are so reached. But where such a minimum seemed deep enough to raise the barrier, and its way in lay within about 30 kJ/mol of that top, ωB97M-V at 25 °C settles it for all methods. Every method's barrier is along the path that is lowest by ωB97M-V, which needn't be its own lowest. Rates are Eyring's, with no tunnelling or recrossing. The continuum is that of pure water at 25 °C at every temperature, which is a rough stand-in for a hot or concentrated bath, and its own entropy is counted in the energy. Bringing molecules together costs a gas's entropy here, so a barrier from the separate reactants probably grows too fast with temperature, by roughly 15 kJ/mol in 100 K, and these rates give no reliable activation energy."}, "known_errors": "These calculations missed their check against measurements, in every method. On 31 measured rates of molecules in water, ωB97M-V's barriers are 13 kJ/mol (17%) off on average, which is over a hundredfold in rate. It orders 49 of 53 clearly different pairs of molecules' rates rightly, but its differences are about as far off as the measured ones are large. Against 19 etch rates of Si, Ge and their compounds, each taken as one site's barrier, it's 27 kJ/mol (30%) off, and orders only 16 of 21 clear pairs rightly, so it doesn't predict selectivities. Its 22 activation energies are 30 kJ/mol (51%) too low on average. No molecule tested an oxidation, fluoride's attack on Si, or any bond of Si or Ge but Si–O, and nothing tested HfO₂, ZrO₂, a low-k film or any III–V compound but AlN. Water's own path also runs in such a bath, so a barrier above water's doesn't mean that this etchant slows the step. In our own tests, three new searches in place of the one, with an earlier and less thorough way of following them up, moved 102 barriers by 4 kJ/mol (6%) on average, 13 of them by over 10, and by at most 26. Converging and vibrating the structures again in a triple-zeta basis on every atom moved 21 smaller cases' barriers by 1.2 kJ/mol (1.4%) on average, and by at most 4. The forces leave out the grid's response. Adding it, on a finer grid, moved 34 structures' free energies by 0.3 kJ/mol on average (0.4% of a typical barrier), and by at most 3.", "separate_reactants": {"about": "The zero of every level is the cluster alone at 1 mol/L, and the etchant together with its waters at 1 mol/L, each in the continuum.", "cluster": {"centre": "Ge2", "centre's_charge": 1.75, "centre's_neighbours": [{"atoms": "Ge2–O7", "group": "O(Ge), which leaves", "length_ang": 1.76, "bond_order": 0.79, "charge": -0.94, "hydrogen_bonds_accepted": 0}, {"atoms": "Ge2–O1", "group": "OH", "length_ang": 1.778, "bond_order": 0.77, "charge": -0.87, "hydrogen_bonds_accepted": 0, "angle_from_the_leaving_atom": 104}, {"atoms": "Ge2–O3", "group": "O(Ge)", "length_ang": 1.765, "bond_order": 0.77, "charge": -0.95, "hydrogen_bonds_accepted": 0, "angle_from_the_leaving_atom": 112}, {"atoms": "Ge2–O5", "group": "O(Ge)", "length_ang": 1.765, "bond_order": 0.77, "charge": -0.95, "hydrogen_bonds_accepted": 0, "angle_from_the_leaving_atom": 112}], "highest_filled_eV": -10.648, "lowest_empty_eV": 0.566}, "etchant_with_its_waters": {"molecules": "OH⁻ + 3 H₂O", "highest_filled_eV": -9.85}}, "mechanism": "associative: the centre takes a new group, and the bond breaks afterwards", "lowest_path_found": [{"point": "the reactants' complex", "molecules": "Ge₄H₉O₄⁻ + 4 H₂O", "free_energy_at_25_C_kJ_per_mol": {"ωB97M-V": -3.7, "PBE0-D3(BJ)": -4.6, "r²SCAN-D4": -8.6, "LC-ωPBE-D3(BJ)": 0.8, "ωB97M-V in C-PCM": -11.7}, "energy_without_thermal_terms_by_ωB97M-V_kJ_per_mol": -77.1, "centre": "Ge2", "centre's_charge": 1.68, "centre's_neighbours": [{"atoms": "Ge2–O7", "group": "O(Ge), which leaves", "length_ang": 1.785, "bond_order": 0.74, "charge": -0.95, "hydrogen_bonds_accepted": 0}, {"atoms": "Ge2–O1", "group": "O", "length_ang": 1.717, "bond_order": 1.02, "charge": -1.01, "hydrogen_bonds_accepted": 2, "angle_from_the_leaving_atom": 113}, {"atoms": "Ge2–O3", "group": "O(Ge)", "length_ang": 1.795, "bond_order": 0.69, "charge": -0.93, "hydrogen_bonds_accepted": 1, "angle_from_the_leaving_atom": 106}, {"atoms": "Ge2–O5", "group": "O(Ge)", "length_ang": 1.793, "bond_order": 0.71, "charge": -0.92, "hydrogen_bonds_accepted": 1, "angle_from_the_leaving_atom": 107}]}, {"point": "saddle 1", "what": "Between the two ends of its descents, Ge2–O9 forms, H13 moves from O11 to O1 and H24 moves from O9 to O11.", "unstable_mode_per_cm": "61i", "that_mode_mostly_changes": ["Ge2–O9", "O11–H24"], "free_energy_at_25_C_kJ_per_mol": {"ωB97M-V": 36.9, "PBE0-D3(BJ)": 41.0, "r²SCAN-D4": 27.3, "LC-ωPBE-D3(BJ)": 46.1, "ωB97M-V in C-PCM": 18.4}, "energy_without_thermal_terms_by_ωB97M-V_kJ_per_mol": -41.1, "centre": "Ge2", "centre's_charge": 1.69, "centre's_neighbours": [{"atoms": "Ge2–O7", "group": "O(Ge), which leaves", "length_ang": 1.781, "bond_order": 0.74, "charge": -0.94, "hydrogen_bonds_accepted": 0}, {"atoms": "Ge2–O1", "group": "OH", "length_ang": 1.776, "bond_order": 0.8, "charge": -0.91, "hydrogen_bonds_accepted": 0, "angle_from_the_leaving_atom": 119}, {"atoms": "Ge2–O3", "group": "O(Ge)", "length_ang": 1.821, "bond_order": 0.66, "charge": -0.96, "hydrogen_bonds_accepted": 0, "angle_from_the_leaving_atom": 97}, {"atoms": "Ge2–O5", "group": "O(Ge)", "length_ang": 1.794, "bond_order": 0.71, "charge": -0.92, "hydrogen_bonds_accepted": 1, "angle_from_the_leaving_atom": 118}, {"atoms": "Ge2–O9", "group": "OH₂", "length_ang": 2.308, "bond_order": 0.24, "charge": -0.75, "hydrogen_bonds_accepted": 0, "angle_from_the_leaving_atom": 83}], "other_changing_bonds": [{"atoms": "O9–H24", "length_ang": 1.044, "bond_order": 0.62}, {"atoms": "O11–H24", "length_ang": 1.478, "bond_order": 0.23}]}, {"point": "intermediate 1", "what": "an adduct", "molecules": "Ge₄H₁₁O₅⁻ + 3 H₂O", "free_energy_at_25_C_kJ_per_mol": {"ωB97M-V": -5.5, "PBE0-D3(BJ)": 3.4, "r²SCAN-D4": -11.3, "LC-ωPBE-D3(BJ)": 6.0, "ωB97M-V in C-PCM": -21.2}, "energy_without_thermal_terms_by_ωB97M-V_kJ_per_mol": -92.1, "centre": "Ge2", "centre's_charge": 1.68, "centre's_neighbours": [{"atoms": "Ge2–O7", "group": "O(Ge), which leaves", "length_ang": 1.825, "bond_order": 0.67, "charge": -0.93, "hydrogen_bonds_accepted": 1}, {"atoms": "Ge2–O1", "group": "OH", "length_ang": 1.839, "bond_order": 0.66, "charge": -0.86, "hydrogen_bonds_accepted": 1, "angle_from_the_leaving_atom": 124}, {"atoms": "Ge2–O3", "group": "O(Ge)", "length_ang": 1.808, "bond_order": 0.7, "charge": -0.94, "hydrogen_bonds_accepted": 0, "angle_from_the_leaving_atom": 117}, {"atoms": "Ge2–O5", "group": "O(Ge)", "length_ang": 1.89, "bond_order": 0.56, "charge": -0.92, "hydrogen_bonds_accepted": 1, "angle_from_the_leaving_atom": 90}, {"atoms": "Ge2–O11", "group": "OH", "length_ang": 1.896, "bond_order": 0.58, "charge": -0.93, "hydrogen_bonds_accepted": 0, "angle_from_the_leaving_atom": 90}]}, {"point": "saddle 2", "what": "Between the two ends of its descents, Ge2–O7 breaks.", "unstable_mode_per_cm": "110i", "that_mode_mostly_changes": ["Ge2–O7"], "free_energy_at_25_C_kJ_per_mol": {"ωB97M-V": 28.9, "PBE0-D3(BJ)": 32.9, "r²SCAN-D4": 19.8, "LC-ωPBE-D3(BJ)": 36.9, "ωB97M-V in C-PCM": 14.2}, "energy_without_thermal_terms_by_ωB97M-V_kJ_per_mol": -47.0, "centre": "Ge2", "centre's_charge": 1.71, "centre's_neighbours": [{"atoms": "Ge2–O7", "group": "O(Ge), which leaves", "length_ang": 2.591, "bond_order": 0.15, "charge": -0.96, "hydrogen_bonds_accepted": 3}, {"atoms": "Ge2–O1", "group": "OH", "length_ang": 1.785, "bond_order": 0.76, "charge": -0.88, "hydrogen_bonds_accepted": 0, "angle_from_the_leaving_atom": 71}, {"atoms": "Ge2–O3", "group": "O(Ge)", "length_ang": 1.79, "bond_order": 0.73, "charge": -0.96, "hydrogen_bonds_accepted": 0, "angle_from_the_leaving_atom": 169}, {"atoms": "Ge2–O5", "group": "O(Ge)", "length_ang": 1.782, "bond_order": 0.72, "charge": -0.91, "hydrogen_bonds_accepted": 1, "angle_from_the_leaving_atom": 81}, {"atoms": "Ge2–O9", "group": "OH", "length_ang": 1.777, "bond_order": 0.78, "charge": -0.89, "hydrogen_bonds_accepted": 0, "angle_from_the_leaving_atom": 84}]}, {"point": "the products' complex", "molecules": "Ge₃H₇O₄⁻ + GeH₄O + 3 H₂O", "free_energy_at_25_C_kJ_per_mol": {"ωB97M-V": 3.7, "PBE0-D3(BJ)": 2.3, "r²SCAN-D4": -7.0, "LC-ωPBE-D3(BJ)": 10.7, "ωB97M-V in C-PCM": -6.4}, "energy_without_thermal_terms_by_ωB97M-V_kJ_per_mol": -79.2, "centre": "Ge2", "centre's_charge": 1.68, "centre's_neighbours": [{"atoms": "Ge2–O7", "group": "OH(Ge), which leaves", "length_ang": 3.663, "bond_order": 0, "charge": -0.89, "hydrogen_bonds_accepted": 1}, {"atoms": "Ge2–O1", "group": "O", "length_ang": 1.724, "bond_order": 0.98, "charge": -1.02, "hydrogen_bonds_accepted": 2}, {"atoms": "Ge2–O3", "group": "O(Ge)", "length_ang": 1.801, "bond_order": 0.69, "charge": -0.93, "hydrogen_bonds_accepted": 1}, {"atoms": "Ge2–O5", "group": "O(Ge)", "length_ang": 1.784, "bond_order": 0.74, "charge": -0.95, "hydrogen_bonds_accepted": 0}, {"atoms": "Ge2–O11", "group": "OH", "length_ang": 1.793, "bond_order": 0.74, "charge": -0.91, "hydrogen_bonds_accepted": 0}]}], "barrier": {"at_25_C_kJ_per_mol": {"ωB97M-V": 40.6, "PBE0-D3(BJ)": 45.6, "r²SCAN-D4": 35.9, "LC-ωPBE-D3(BJ)": 46.1, "ωB97M-V in C-PCM": 35.4}, "range_over_the_methods_kJ_per_mol": 10.7, "that_range_as_percent_of_ωB97M-V's_barrier": 26, "by_ωB97M-V_it_runs": "from the reactants' complex to saddle 1", "its_parts_by_ωB97M-V_kJ_per_mol": {"energy_in_a_vacuum": 2.6, "the_continuum": 33.4, "zero_point_energy": -2.0, "thermal_enthalpy": -5.3, "minus_T_times_entropy": 12.0}, "the_same_rise_by_the_structures'_B3LYP-D4_kJ_per_mol": 53.5}, "rates": [{"celsius": 25, "barrier_by_ωB97M-V_kJ_per_mol": 40.6, "log10_of_the_rate_per_second_with_1_mol_per_L_of_etchant": {"ωB97M-V": 5.7, "PBE0-D3(BJ)": 4.8, "r²SCAN-D4": 6.5, "LC-ωPBE-D3(BJ)": 4.7, "ωB97M-V in C-PCM": 6.6}, "log10_of_the_dilute_rate_constant_from_the_separate_reactants_by_ωB97M-V_L_per_mol_s": 6.3}, {"celsius": 80, "barrier_by_ωB97M-V_kJ_per_mol": 49.0, "log10_of_the_rate_per_second_with_1_mol_per_L_of_etchant": {"ωB97M-V": 5.6, "PBE0-D3(BJ)": 5.0, "r²SCAN-D4": 7.0, "LC-ωPBE-D3(BJ)": 4.3, "ωB97M-V in C-PCM": 7.6}}], "net_reaction": {"about": "That bond's reaction with the neutral reagent, between separate molecules in the continuum with no explicit water, each at 1 mol/L but for water, which is pure. Against eight measured equilibria, ωB97M-V's net reactions are 28 kJ/mol (109%) too favourable for the four in which HF replaces a borate's OH, and 6 (47%) off on average for the rest.", "smiles": "O + [OH][Ge]([O][GeH3])([O][GeH3])[O][GeH3] >> [OH][GeH3] + [OH][Ge]([OH])([O][GeH3])[O][GeH3]", "free_energy_at_25_C_kJ_per_mol": {"ωB97M-V": -2.0, "PBE0-D3(BJ)": -1.8, "r²SCAN-D4": -4.1, "LC-ωPBE-D3(BJ)": 1.1, "ωB97M-V in C-PCM": -1.7}, "energy_without_thermal_terms_by_ωB97M-V_kJ_per_mol": 16.3}, "other_saddles_or_held_points": {"about": "These are the structures' own B3LYP-D4 energies, with no thermal terms, above the reactants' complex. None is on the paths above.", "list": [{"between": ["the products' complex", "an adduct"], "is_a_saddle": true, "energy_kJ_per_mol": 57.1, "changing_bonds_ang": ["Ge–O 2.45", "O–H 1.04", "O–H 1.49"]}, {"between": ["intermediate 1", "an adduct"], "is_a_saddle": true, "energy_kJ_per_mol": 67.0, "changing_bonds_ang": ["O–H 1.04", "O–H 1.49", "O–H 1.12", "O–H 1.32"]}, {"between": ["intermediate 1", "an adduct"], "is_a_saddle": true, "energy_kJ_per_mol": 67.3, "changing_bonds_ang": ["O–H 1.05", "O–H 1.27", "O–H 1.16", "O–H 1.47"]}]}, "starts_in_the_search": 8743, "series": ["Ge(OH)–OGeH₃, with OH or OGeH₃ on the centre, in which what changes is the number of OGeH₃ groups on the centre", "Ge(OGeH₃)₂(OH)–OGeH₃ with each etchant"], "structures_ang": {"the separate cluster": ["O -1.548 -0.489 -2.768", "Ge -0.684 -0.200 -1.242", "O -0.814 1.510 -0.822", "Ge 0.299 2.519 0.217", "O 1.008 -0.665 -1.431", "Ge 2.173 -1.325 -0.189", "O -1.523 -1.223 -0.080", "Ge -1.664 -1.020 1.730", "H -1.151 -0.009 -3.512", "H -0.377 3.896 0.221", "H 0.344 1.874 1.610", "H 1.679 2.535 -0.457", "H 2.332 -0.262 0.908", "H 3.459 -1.544 -0.996", "H 1.581 -2.634 0.355", "H -0.241 -1.040 2.308", "H -2.496 -2.236 2.153", "H -2.378 0.314 1.994"], "the reactants' complex": ["O -1.818 -0.878 -0.466", "Ge -0.518 -0.142 0.381", "O 0.669 0.629 -0.724", "Ge 2.481 0.468 -0.677", "O 0.425 -1.320 1.347", "Ge 0.999 -1.129 3.064", "O -1.052 1.137 1.506", "Ge -0.330 2.799 1.658", "O -1.019 -2.787 -2.089", "O -3.078 0.744 -2.104", "O 1.008 -3.505 -0.271", "O -0.679 2.096 -2.650", "H -1.336 -2.035 -1.491", "H 2.957 0.735 0.758", "H 2.840 -0.950 -1.146", "H 2.962 1.545 -1.661", "H -0.231 -1.227 3.982", "H 1.701 0.231 3.194", "H 1.964 -2.307 3.255", "H -0.690 3.592 0.391", "H 1.191 2.661 1.830", "H -1.005 3.374 2.912", "H -0.651 -2.347 -2.869", "H -3.688 1.272 -1.568", "H -2.622 0.123 -1.449", "H 0.870 -2.769 0.366", "H 0.338 -3.323 -0.969", "H -1.567 1.694 -2.517", "H -0.122 1.619 -1.994"], "saddle 1": ["O -2.040 0.347 -0.064", "Ge -0.316 0.688 -0.318", "O -0.383 2.436 0.187", "Ge 0.225 3.826 -0.788", "O 0.863 0.114 0.906", "Ge 1.859 1.244 1.936", "O 0.272 0.960 -1.977", "Ge 1.519 0.027 -2.906", "O -0.184 -1.534 -0.927", "O 0.543 -2.268 2.331", "O -2.498 -2.223 -0.258", "O -2.050 -3.269 2.062", "H -2.301 -0.624 -0.163", "H 1.692 3.592 -1.189", "H -0.670 4.007 -2.029", "H 0.100 5.031 0.162", "H 2.821 0.279 2.648", "H 0.937 1.961 2.934", "H 2.608 2.222 1.020", "H 2.495 -0.636 -1.922", "H 2.216 1.110 -3.749", "H 0.802 -0.997 -3.799", "H 0.448 -1.983 -0.346", "H -1.118 -1.945 -0.708", "H 0.587 -1.431 1.819", "H -2.659 -2.850 2.686", "H -3.080 -2.601 -0.932", "H -0.385 -2.585 2.237", "H -2.304 -2.897 1.148"], "intermediate 1": ["O -1.221 0.150 -1.741", "Ge 0.337 0.169 -0.763", "O 1.331 1.679 -0.757", "Ge 2.647 2.094 -1.923", "O -0.665 0.812 0.705", "Ge -0.628 2.515 1.287", "O 0.936 -1.231 0.241", "Ge 1.217 -1.132 2.031", "O -2.896 -1.828 -0.744", "O -2.676 -0.595 1.727", "O 1.186 -0.574 -2.286", "O -0.596 -3.446 -0.425", "H -1.009 -0.173 -2.631", "H 3.155 3.455 -1.410", "H 3.762 1.035 -1.856", "H 2.070 2.225 -3.343", "H -1.753 2.575 2.343", "H 0.729 2.828 1.943", "H -0.930 3.485 0.130", "H -0.093 -1.402 2.789", "H 1.816 0.239 2.380", "H 2.231 -2.263 2.291", "H -2.358 -1.126 -1.181", "H -2.946 -1.499 0.183", "H -1.902 -0.071 1.364", "H -1.453 -2.982 -0.555", "H 1.979 -1.057 -2.013", "H -2.285 -1.168 2.403", "H 0.016 -2.712 -0.189"], "saddle 2": ["O 0.895 2.236 -0.112", "Ge 1.127 0.468 -0.188", "O 2.655 0.466 -1.121", "Ge 3.642 -0.973 -1.612", "O -0.007 -0.489 -1.175", "Ge -0.240 -0.374 -2.980", "O -1.056 0.968 1.117", "Ge -2.546 0.999 0.144", "O 1.592 -0.400 1.292", "O -0.764 -1.131 2.518", "O -0.874 -2.750 0.193", "O -0.961 2.611 3.171", "H 0.064 2.303 0.406", "H 4.059 -0.703 -3.066", "H 4.859 -1.026 -0.672", "H 2.772 -2.235 -1.486", "H -1.635 -0.972 -3.203", "H -0.157 1.109 -3.370", "H 0.870 -1.207 -3.640", "H -2.287 1.695 -1.212", "H -3.062 -0.437 -0.103", "H -3.630 1.796 0.916", "H 0.820 -0.697 1.830", "H -0.934 -0.973 3.458", "H -0.995 -0.261 2.020", "H -0.582 -1.987 -0.354", "H -0.913 -2.369 1.093", "H -1.688 2.349 3.754", "H -1.025 1.985 2.383"], "the products' complex": ["O -0.009 1.133 0.929", "Ge 0.818 0.823 -0.552", "O 0.336 -0.754 -1.277", "Ge 1.355 -2.248 -1.464", "O 2.595 0.776 -0.413", "Ge 3.555 0.406 1.088", "O -1.911 -0.587 1.444", "Ge -1.191 -2.200 1.864", "O -1.865 2.985 0.828", "O -2.260 2.165 -1.800", "O 0.531 2.042 -1.836", "O -2.409 -0.589 -1.291", "H -1.170 0.079 1.254", "H 1.945 -2.608 -0.092", "H 0.367 -3.306 -1.973", "H 2.458 -1.942 -2.492", "H 2.822 -0.691 1.876", "H 4.915 -0.066 0.555", "H 3.673 1.708 1.900", "H -1.164 -3.068 0.593", "H -2.123 -2.805 2.927", "H 0.229 -1.962 2.406", "H -1.108 2.316 0.887", "H -1.442 3.854 0.883", "H -2.226 2.536 -0.887", "H -2.438 -0.597 -0.305", "H -0.445 2.161 -1.942", "H -2.387 1.196 -1.657", "H -1.451 -0.756 -1.453"]}, "run_times": ["search by a learned potential (OrbMol-v2) plus a model of solvation (29 atoms): 803 s on 32 vCPUs (Intel Xeon).", "convergence of saddles, with the descents to their ends, by B3LYP-D4 in C-PCM water, in PySCF, 5 runs (29 atoms): 672 to 1,959 s each on 16 vCPUs (AMD EPYC, Intel Xeon).", "relaxation of the lowest candidates by B3LYP-D4 in C-PCM water, in PySCF, 3 runs (29 atoms): 723 to 938 s each on 16 vCPUs (AMD EPYC, Intel Xeon).", "vibrations by B3LYP-D4 in C-PCM water, in PySCF, 5 runs (29 atoms): 1,380 to 1,582 s each on 32 vCPUs (AMD EPYC, Intel Xeon).", "def2-TZVPD single points in PySCF, in four functionals in SMD water, and in ωB97M-V also in C-PCM and a vacuum, 8 runs (29 atoms): 824 to 1,246 s each on 8 vCPUs (AMD EPYC, Intel Xeon).", "search by a learned potential (OrbMol-v2) plus a model of solvation, 3 runs (11 to 18 atoms): 149 to 298 s each on 16 vCPUs (AMD EPYC).", "relaxation of the lowest candidates by B3LYP-D4 in C-PCM water, in PySCF, 2 runs (15 to 18 atoms): 326 to 346 s each on 8 vCPUs (AMD EPYC, Intel Xeon).", "vibrations by B3LYP-D4 in C-PCM water, in PySCF, 2 runs (15 to 18 atoms): 183 to 479 s each on 16 vCPUs (AMD EPYC).", "relaxation of the lowest candidates by B3LYP-D4 in C-PCM water, in PySCF, 3 runs (3 to 11 atoms): 17 to 108 s each on 4 vCPUs (AMD EPYC).", "vibrations by B3LYP-D4 in C-PCM water, in PySCF, 3 runs (3 to 11 atoms): 7 to 101 s each on 4 vCPUs (AMD EPYC).", "search by a learned potential (OrbMol-v2) plus a model of solvation, 2 runs (3 to 6 atoms): 10 to 14 s each on 4 vCPUs (AMD EPYC).", "def2-TZVPD single points in PySCF, in four functionals in SMD water, and in ωB97M-V also in C-PCM and a vacuum, 5 runs (3 to 18 atoms): 18 to 619 s each on 4 vCPUs (AMD EPYC)."]}